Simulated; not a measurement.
{"formula": "GeS2", "space_group": "Fdd2", "property": "point defect", "of": {"defect": "S vacancy", "site": ["S", "16b", 0.0595, 0.3716, 0.8175]}, "method": {"name": "r²SCAN+rVV10 supercell at one k-point, searched from several starting structures in PBEsol, corrected for its size, and set against HSE06's band edges", "program": "VASP 6.6.1, with our DFT code for the band edges and the permittivity, and pydefect 0.10.1 for the correction", "known_error": "Seven anion vacancies' levels were 0.6 eV from measured ones on average; formation energies were 0.5 eV off for Schottky and Frenkel pairs, nearly all in halides, and a like calculation of neutral oxygen vacancies was 0.8 eV off."}, "notes": ["Charges from +2 to −2 were calculated, in a supercell of 54 atoms whose images lie 11.8 Å apart. There, at one mean-value k-point, away from Γ, VASP relaxed 17 defect structures with PBEsol, and then, with r²SCAN+rVV10, the best at each charge that the defect held. A relaxation stops, often at its first step in the second functional, once it is predicted to gain under 4 meV more in the first or 8 meV in the second, and that gain is counted. One that runs out of steps may have up to 50 meV left. The size correction (after Kumagai and Oba) uses a static permittivity of 5.3 to 8.5 by axis. Of three sites it is on the one that is lowest at a charge of +2, by 0.47 and 0.47 eV in PBEsol. Its other charges were started only there, and on another site its levels may differ.", "The remaining notes are on the crystal's structure and ground state.", "The gap in r²SCAN+rVV10 is typically 20 to 30% too narrow, by our tests."], "caution": "Some of these results are doubtful; see the notes after them.", "values": {"host_band_gap_eV": 3.53, "stable_charges": [2, 0, -1, -2], "transition_levels": [{"charges": "+2/0", "above_valence_band_eV": 0.89, "below_conduction_band_eV": 2.63}, {"charges": "0/-1", "above_valence_band_eV": 2.42, "below_conduction_band_eV": 1.1}, {"charges": "-1/-2", "above_valence_band_eV": 2.79, "below_conduction_band_eV": 0.74}], "formation_energy_with_fermi_level_at_valence_band_top_eV": {"+2": -0.83, "+1": 0.57, "0": 0.95, "-1": 3.38, "-2": 6.17}, "formation_energy_with_fermi_level_in_mid_gap_eV": 0.95, "growth_for_these_energies": {"favours_the_defect": "most", "chemical_potentials_from_elements_at_0_K_eV": {"S": -0.59}, "in_equilibrium_with": ["elemental Ge"]}, "opposite_growth": {"chemical_potentials_from_elements_at_0_K_eV": {"S": 0.0}, "in_equilibrium_with": ["elemental S"], "adds_to_formation_energy_eV": 0.59}, "unpaired_electrons": {"+2": 0, "0": 0, "-1": 1, "-2": 0}, "capture_of_a_carrier": {"charge_before": -1, "captures": "hole", "zero_phonon_line_eV": 2.43, "relaxation_energy_eV": 0.61, "mean_phonon_energy_meV": 29, "huang_rhys_factor": null, "classical_barrier_to_nonradiative_capture_eV": 1.36, "emission_peak_if_radiative_eV": 1.82, "emission_width_at_300_K_eV": 0.44}}, "structure": {"cell": {"a": 11.762, "b": 22.524, "c": 6.885}, "sites": [["Ge", "8a", 0, 0, 0], ["Ge", "16b", 0.1243, 0.1124, 0.2664], ["S", "16b", 0.0497, 0.4258, 0.3032], ["S", "16b", 0.0595, 0.3716, 0.8175], ["S", "16b", 0.0908, 0.2712, 0.4115]], "relaxed_in": "r²SCAN+rVV10", "starting_structure": "a calculated one from the Materials Project"}, "ground_state": {"method": "r²SCAN+rVV10", "program": "our DFT code", "energy_above_hull_meV_per_atom": 6, "magnetic_order": "none"}, "notes_on_the_results": {"notes": ["Aligned by the mean electrostatic potential, HSE06's valence-band top lies 0.46 eV below r²SCAN+rVV10's, and its conduction-band bottom 0.31 eV above r²SCAN+rVV10's, whose gap is 2.75 eV with the supercell's settings. Unless it is said below, a deep level stays put while those edges move, so its depth changes by that edge's shift.", "The level (+2/0) takes more than one electron at once (negative U), and there the charge +1 lies 0.51 eV higher.", "At a charge of +2, one Ge atom nearby moves 1.1 Å away from the site, and then has 4 S at 2.20 to 2.46 Å, while one other Ge atom moves 0.8 Å away from the site. At a charge of 0, its 2 nearest Ge (at first 2.22 Å away) move about 0.25 Å inwards. At a charge of −1, with one unpaired electron and 62% of the atoms' spin on two Ge and one S, its 2 nearest Ge (at first 2.22 Å away) move by 0.2 to 0.6 Å inwards. At a charge of −2, its 2 nearest Ge (at first 2.22 Å away) move by 0.1 to 0.9 Å inwards.", "At a charge of −1 the defect can capture a hole from the valence-band top, which frees 2.43 eV. The atoms then move, by 7.6 amu^½ Å in mass-weighted distance, and give 0.61 eV to phonons, so the emission peaks at 1.82 eV. Of that relaxation, 0.10 eV is the correction for the cell's size, mostly for the ions' polarisation beyond it. The motion and its forces are only those within the cell. By the forces that set off that motion, the phonons' mean energy is 29 meV, and so the Huang–Rhys factor is 21. That makes the band 0.31 eV wide at half its height in the cold, and 0.44 eV at 300 K. The two states' parabolas cross 1.4 eV up, which is the classical barrier to capture without light. Any error in HSE06's gap passes into these energies. Stiff modes rule the phonons' mean energy, and far softer ones the atoms' motion, so that Huang–Rhys factor can't be trusted. The hole is taken from its band's edge, though by this method it first traps itself in this crystal, by 0.17 eV, which would lower the zero-phonon line by as much. In our tests in GaN, this method's emission peaks were 0.15 to 0.9 eV too low.", "At a charge of 0 at least one starting structure didn't settle, or rearranged the whole cell, and is left out.", "With the Fermi level less than 0.42 eV above the valence-band top, or less than 0.44 eV below the conduction-band bottom, its energy is below zero, so it would form until it had pushed the Fermi level back.", "Only the nearest neighbours are listed, so longer bonds may be left out. HSE06 often makes so wide a gap too narrow, by a few tenths of an eV or, in the widest, by over 2 eV, so levels may lie further from one edge or both than is given, and one just inside the true gap may be missed. The edges' error also passes into the formation energies of charged states, and of those with a shallow or localised carrier.", "The remaining notes are on the crystal's structure and ground state.", "The crystal's relaxation began in space group Pc with 36 atoms in the primitive cell, and ended within 0.03 Å of the higher symmetry of space group Fdd2.", "The crystal lies 6 meV per atom above another structure of this formula, a measured one (COD 1528803) in space group I-42d."]}, "run_times": {"this_property": ["Our DFT code, r²SCAN single point, 2 runs (18 atoms): 14 s (20 k-points) and 30 s (96 k-points) on 4 vCPUs (AMD EPYC).", "Our DFT code, r²SCAN single point with band energies, 2 runs (18 atoms, 20 k-points): 13 s (bands at 37 k-points) and 17 s (bands at 55 k-points) on 16 vCPUs (AMD EPYC).", "Our DFT code, r²SCAN single point with band energies (18 atoms, 20 k-points, bands at 20 k-points): 24 s on 4 vCPUs (AMD EPYC).", "Our DFT code, HSE06 single point with band energies (18 atoms, 20 k-points, bands at 6 k-points): 32 min on 16 vCPUs (AMD EPYC).", "Our DFT code, r²SCAN single point with band energies (18 atoms, 63 k-points, bands at 4 k-points): 20 s on 4 vCPUs (AMD EPYC).", "Our DFT code, r²SCAN DFPT Γ-point phonons, permittivity and Born charges with their ground state (18 atoms, 32 k-points, further k-points of its own for the field's response): 71 s on 16 vCPUs (AMD EPYC).", "pydefect, finite-size charge corrections, 17 runs: 2 to 4 s each on 4 vCPUs, summing to 39 s.", "Its runs, timed or not, include those on the perfect crystal, and any on an element, but not those behind its hull of competing phases."]}}